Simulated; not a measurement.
{"formula": "Co3AlC", "space_group": "Pm-3m", "property": "surface energy and work function", "of": {"face": "(1 0 0)", "terminations": ["Co2C, with CoAl at 1.86 Å beneath it as cut", "CoAl, with Co2C at 1.86 Å beneath it as cut"]}, "method": {"name": "r²SCAN on a slab", "program": "dft", "known_error": "In our r²SCAN tests on four faces of Fe and Ni, work functions were 0.25 to 1.0 eV too low, and Fe's mean surface energy matched measurement; other magnets' are untested."}, "notes": ["The slab was started in the crystal's magnetic order, and no other was tried at the face.", "The surface stress is rough: in our test on one face of a metal, it went from 0.8 to 1.9 N/m with the mesh and the thickness.", "The moments are sizes, for each element's outermost atoms, however deep those lie. Each is within a sphere whose radius is about 0.4 of its atom's shortest bond, so a change in that bond at the face changes the value by that alone.", "The cut breaks 28.9 Co–Al (2.63 Å), 28.9 Co–Co (2.63 Å) and 7.2 Co–C (1.86 Å) bonds per nm², for the two new faces together.", "The slab's two sides differ, so its energy and stress are their means, and any pair of numbers is in the order of the terminations.", "The slab is bare and stoichiometric. A learned potential (PET-OMat) chose its cut and starting positions, from which r²SCAN relaxed it, with its middle held. A reconstruction may have been missed, and no other thickness was tried.", "The remaining notes are on the crystal's structure and ground state.", "r²SCAN puts the magnetic metals Cr, Fe and Co too low in energy beside many of their compounds, so one that has been made can seem unstable, most of all where that element is among its competing phases.", "r²SCAN can give a metal moments that are too large, or that the real one lacks, and can choose the wrong order."], "values": {"mean_surface_energy_J_per_m2": 2.05, "work_function_eV": [5.02, 4.67], "mean_tensile_surface_stress_averaged_over_directions_N_per_m": 3.2, "outer_atoms_move_out_from_slab_middle_A": [{"Co": -0.17, "C": 0.08}, {"Co": -0.04, "Al": -0.09}], "moment_within_spheres_of_topmost_atoms_μB": [{"Co": 0.94}, {"Co": 1.05}], "their_moment_within_spheres_in_the_crystal_μB": [{"Co": 0.99}, {"Co": 0.99}]}, "structure": {"cell": {"a": 3.718}, "sites": [["Co", "3c", 0, 0.5, 0.5], ["Al", "1a", 0, 0, 0], ["C", "1b", 0.5, 0.5, 0.5]], "relaxed_in": "r²SCAN", "starting_structure": "a calculated one from the Materials Project", "slab": {"atoms": 15, "thickness_A": 11.2, "surface_cell": {"a": 3.72, "b": 3.72, "gamma": 90.0}}}, "ground_state": {"method": "r²SCAN", "program": "dft", "energy_above_hull_meV_per_atom": 112, "magnetic_order": "ferromagnetic"}, "run_times": {"this_property": ["The learned potential PET-OMat, first guess at the structure, which DFT may not use (5 atoms): 9 s on 4 vCPUs (AMD EPYC).", "The learned potential PET-OMat, screening and relaxations of candidate slabs, 3 runs (at most 96 atoms): from 31 s (1 face) to 2.3 min (7 faces) on 16 vCPUs (AMD EPYC), summing to 3.4 min.", "r²SCAN relaxation in a fixed cell (15 atoms, 100 k-points, spin-polarised, cell with vacuum, 7 steps): 2.0 min on 4 vCPUs (Intel Xeon Platinum 8488C).", "r²SCAN relaxation in a fixed cell (40 atoms, 35 k-points, spin-polarised, cell with vacuum, 5 steps): 5 s on one H100 GPU.", "r²SCAN relaxation in a fixed cell (50 atoms, 28 k-points, spin-polarised, cell with vacuum, 10 steps): 3.3 min on 16 vCPUs (AMD EPYC).", "r²SCAN single point, 4 runs (spin-polarised): from 12 s (5 atoms, 4,050 k-points) to 5.7 min (10 atoms, 2,200 k-points) on 4 vCPUs, summing to 11 min.", "r²SCAN single point, 2 runs (spin-polarised, cell with vacuum): 2.1 min (40 atoms, 88 k-points) and 3.0 min (50 atoms, 66 k-points) on 16 vCPUs (AMD EPYC).", "r²SCAN relaxation in a fixed cell, 2 runs (spin-polarised, cell with vacuum, 5 steps): 33 s (25 atoms, 49 k-points) and 40 s (20 atoms, 70 k-points) on 16 vCPUs (AMD EPYC).", "r²SCAN single point, 2 runs (spin-polarised, cell with vacuum): 34 s (25 atoms, 121 k-points) and 51 s (20 atoms, 165 k-points) on 16 vCPUs (AMD EPYC).", "r²SCAN single point, 2 runs (5 atoms, spin-polarised): 53 s (3,751 k-points) and 60 s (4,125 k-points) on 4 vCPUs (AMD EPYC).", "Together these used 4.8 vCPU-hours and 5 s of an H100.", "These runs were for 5 cuts of its faces together."]}}